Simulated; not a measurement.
{"formula": "La3FeAl3Ge2", "space_group": "P-62m", "property": "altermagnetism and spin splitting", "method": {"name": "r²SCAN", "program": "dft", "known_error": "Its classing of a given order agreed with a second analysis for all 137 antiferromagnets in our tests, so it is as sure as the calculated order and structure."}, "notes": ["The remaining notes are on the crystal's structure and ground state.", "r²SCAN puts the magnetic metals Cr, Fe and Co too low in energy beside many of their compounds, so one that has been made can seem unstable, most of all where that element is among its competing phases.", "r²SCAN can give a metal moments that are too large, or that the real one lacks, and can choose the wrong order."], "structure": {"cell": {"a": 7.311, "c": 4.377}, "sites": [["La", "3f", 0.4056, 0, 0], ["Fe", "1a", 0, 0, 0], ["Al", "3g", 0.7821, 0, 0.5], ["Ge", "2d", "1/3", "2/3", 0.5]], "relaxed_in": "r²SCAN", "starting_structure": "a calculated one from the Alexandria database"}, "values": {"is_altermagnet": false, "largest_spin_moment_within_a_sphere_μB": 2.53}, "ground_state": {"method": "r²SCAN", "program": "dft", "energy_above_hull_meV_per_atom": 66, "magnetic_order": "antiferromagnetic"}, "notes_on_the_results": {"notes": ["In the calculated order, spins are opposed in all of the Fe–Fe pairs at 4.38 Å. The real crystal's pattern can be another.", "It isn't an altermagnet, since a translation takes one spin's atoms to the other's, which makes the two spins' bands the same at every k-point. None of the orders that were searched is one."]}}